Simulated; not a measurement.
{"formula": "PdBe", "space_group": "Pm-3m", "property": "Bader charges", "method": {"name": "r²SCAN, with Bader's analysis of the density", "program": "our DFT code", "known_error": "In our tests on over 100 crystals, our DFT code's and VASP's mean charges of an element differed by 0.01 e in the median, and by about 0.3 e at most, in perchlorates, where our DFT code's match a calculation with all the electrons."}, "notes": ["A Bader charge is not an oxidation state: in a salt it's usually smaller, and in an alloy it also counts how the atoms share the space.", "Our own script averages the atoms' charges, and gives any maximum of the density on a bond between two like atoms of a non-metal or metalloid to those atoms.", "Electrons between the atoms, as in an electride, count as an atom's unless the density has a maximum there."], "structure": {"cell": {"a": 2.812}, "sites": [["Pd", "1a", 0, 0, 0], ["Be", "1b", 0.5, 0.5, 0.5]], "relaxed_in": "r²SCAN", "starting_structure": "a measured one from the Crystallography Open Database"}, "values": {"mean_charges_e": {"Pd": -1.53, "Be": 1.53}, "mean_basin_volumes_Å3": {"Pd": 19.8, "Be": 2.4}}, "ground_state": {"method": "r²SCAN", "program": "our DFT code", "energy_above_hull_meV_per_atom": 0, "magnetic_order": "none"}, "run_times": {"this_property": ["Our DFT code, r²SCAN single point with Bader charges (2 atoms, 9,826 k-points): 3 s on 4 vCPUs (AMD EPYC)."]}}